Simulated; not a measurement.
{"formula": "Ca2CoC", "space_group": "I-42d", "property": "magnetocrystalline anisotropy and orbital moments", "method": {"name": "r²SCAN with spin–orbit coupling, in the projected form, by second variation, summed by tetrahedra, without the spins' canting", "program": "dft", "known_error": "On 20 ferromagnetic metals in our tests, given their measured structures and orders, it had the measured easy direction for 16 and the anisotropy constant within a factor of two for 10, but another order can reverse its sign. r²SCAN has no unique form for spins that can tilt. On 60 random magnets with small cells, in the DFT code but with smearing, older PAW data and coarser k-meshes, the spin–orbit part in its multicollinear form, which we trust less, differed from the projected form's by a median of 21%, and had the other sign for 6."}, "notes": ["The anisotropy is for 0 K, and includes the dipolar energy. We haven't tested the orbital moments against measurements.", "The remaining notes are on the crystal's structure and ground state.", "r²SCAN puts the magnetic metals Cr, Fe and Co too low in energy beside many of their compounds, so one that has been made can seem unstable, most of all where that element is among its competing phases.", "r²SCAN can give a metal moments that are too large, or that the real one lacks, and can choose the wrong order."], "caution": "The crystal's structure or ground state is in some doubt; see the notes after the results.", "structure": {"cell": {"a": 9.94, "c": 3.616}, "sites": [["Ca", "8d", 0.4521, 0.25, 0.125], ["Co", "4a", 0, 0, 0], ["C", "4b", 0, 0, 0.5]], "relaxed_in": "r²SCAN", "starting_structure": "a calculated one from the Alexandria database"}, "values": {"anisotropy_constant_MJ_per_m3": 0.058, "anisotropy_energy_meV_per_magnetic_atom": 0.032, "easy_axis": "[0 1 0.20]", "hard_axis": "[0 −0.03 1]", "direction_is_clear_of_the_k_point_error": true, "orbital_moments_μB": {"spins along [0 1 0.20]": {"Co": 0.045}, "spins along a": {"Co": 0.045}}}, "ground_state": {"method": "r²SCAN", "program": "dft", "energy_above_hull_meV_per_atom": 84, "magnetic_order": "antiferromagnetic"}, "notes_on_the_results": {"notes": ["In the calculated order, spins are opposed in all of the Co–Co pairs at 3.62 Å and in 1/4 at 5.05 Å. The real crystal's pattern can be another.", "Spin–orbit coupling is added to the collinear state by second variation. In r²SCAN the spin moments within atomic spheres are Co ±1.10 μB.", "The easiest direction is [0 1 0.20]. Spins along a cost 0.0323 meV per magnetic atom more, and along [0 −0.03 1], the hardest, 0.1424. The barrier between the first two is K = 0.058 MJ/m³, to within about 0.004 from the k-points and how they are summed. The order has less symmetry than the crystal, and this is for the domain whose spins are reversed by the shortest step along [111] and kept by that along [1 1 −1].", "In meV per magnetic atom, the energy along a less that along [0 1 0.20] is made of +0.0286 from spin–orbit coupling in second variation with smearing, +0.0042 from removing the smearing and −0.0005 from the dipolar fields between the atoms (without a sample's shape). Half the change in each element's spin–orbit energy is Ca +0.0031, Co +0.0245, C −0.0001. That splits what two elements cause together equally between them, and would add up to the first part if second order were exact.", "Orbital moments are means over a site's atoms, projected on orthogonalised (Löwdin) atomic orbitals, in second variation, and positive where parallel to the atom's spin.", "The dipolar part is summed over the spin density of the run without spin–orbit coupling. It leaves out each atom's field on itself, taking an atom to be all the points that lie nearest to it.", "In its projected form, r²SCAN sees the spin density only along the direction that is being tested, so a tilt of the spins away from that direction has no exchange field. Symmetry lets the spins cant when they lie along some of these directions. The projected form leaves out the energy of that canting, which can exceed the whole anisotropy, and reverse its sign.", "The finest k-mesh has 1,000 points. The directions' energies are summed on it by tetrahedra, which have no smearing but converge more slowly with the k-mesh. The density, the spin and orbital moments and the elements' shares have a Gaussian smearing of 0.1 eV. The PAW data and the cutoff, of 561 eV, are the defaults of the DFT code.", "The remaining notes are on the crystal's structure and ground state.", "In its magnetic order, a distortion strains the crystal by up to 0.8% and shifts atoms by up to 0.04 Å, which is averaged out in the structure that is given."]}, "run_times": {"this_property": ["r²SCAN single point (16 atoms, 5×5×5 k-mesh, spin-polarised): 3.6 min on 8 vCPUs (Intel Xeon).", "NumPy and SciPy, dipolar sum over the spin density: 25 s on 8 vCPUs (Intel Xeon).", "r²SCAN single point with force-theorem magnetic anisotropy, continued from the converged state (16 atoms, 5×5×5 k-mesh, 10×10×10 k-mesh for the non-self-consistent bands, spin-polarised): 21 min on 8 vCPUs (Intel Xeon).", "Together these used 3.3 vCPU-hours."]}}